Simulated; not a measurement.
{"formula": "Ba3Pd2Sb3", "space_group": "Cmcm", "property": "optical response and colour of a metal", "method": {"name": "r²SCAN+rVV10", "program": "dft", "known_error": "In our tests on 21 metals, its reflectance near 633 nm missed the measured one by 4 percentage points in the median, but by 19 to 28 in copper, TiN and AuAl₂, and in an earlier test by 38 in VN."}, "notes": ["The spectrum is that of independent particles, without local fields or spin–orbit coupling. The free electrons' damping isn't calculated, but taken as 0.1 eV. The transitions between bands are smeared by 0.1 eV, and their lifetimes, which would smooth peaks and dips, are left out.", "A reflectance is a flat surface's at normal incidence, and the colour is that of its mirror reflection in daylight. They and ε are means over polarisations. The film is free-standing and has that mean ε, and the sunlight is AM1.5G. The sphere is far smaller than the wavelength, and a value for a range is a mean over photon energy. The dip is the lowest clear local minimum from 390 to 750 nm, and its place is only rough.", "The lowest plasmon is taken as the first energy at which ε₁ rises through zero with an ε₂ under 2, or under 5 if that zero is sharp. The strongest peak of energy loss can lie far higher. Over 8 eV ε₁ often grazes zero, so the plasmon can be many eV wide, and another zero could have counted. Its energy hasn't been tested against measurement."], "caution": "The crystal's structure or ground state is in some doubt; see the notes after the results.", "structure": {"cell": {"a": 4.717, "b": 12.525, "c": 16.478}, "sites": [["Ba", "4c", 0, 0.1416, 0.25], ["Ba", "8f", 0, 0.4276, 0.1043], ["Pd", "8f", 0, 0.2758, 0.5978], ["Sb", "4c", 0, 0.8385, 0.25], ["Sb", "8f", 0, 0.1526, 0.0408]], "relaxed_in": "r²SCAN+rVV10", "starting_structure": "a calculated one from the Alexandria database"}, "values": {"unscreened_plasma_energy_of_free_electrons_eV": 2.82, "least_unscreened_plasma_energy_over_polarisations_eV": 1.96, "polarisation_of_plasmon_and_onset": "along a", "lowest_plasmon_eV": 11.16, "interband_onset_eV": null, "reflectance_percent": {"450 nm": 36, "550 nm": 31, "633 nm": 31, "650 nm": 30}, "permittivity_at_633_nm": {"ε1": 6.0, "ε2": 7.6}, "dip_in_reflectance": {"wavelength_nm": 690, "reflectance_percent": 29}, "interband_ε2": {"0.5 eV": 28, "0.75 eV": 13, "1 eV": 10, "1.25 eV": 11, "1.5 eV": 7.4, "2 eV": 7.8, "3 eV": 11, "5 eV": 6.4}, "colour_CIELAB": {"L*": 63, "a*": 1, "b*": -6, "C*": 6}, "sunlight_absorbed_by_an_opaque_piece_percent": 61, "daylight_through_a_10_nm_film_percent": 47, "width_of_hyperbolic_range_eV": 0.0, "absorption_of_a_small_sphere_in_water_um2_per_um3": {"400 to 700 nm": 14, "700 to 1350 nm": 11}, "mean_interband_ε2_from_800_to_2500_nm": 13}, "ground_state": {"method": "r²SCAN+rVV10", "program": "dft", "energy_above_hull_meV_per_atom": 69, "magnetic_order": "none"}, "notes_on_the_results": {"notes": ["The free electrons' plasma energy is 2.82 eV (3.7 along a, 2.0 along b and 2.5 along c). The plasmon is given for light polarised along a, where the crystal conducts best. That polarisation's ε₁ first rises through zero at 1.48 eV, but with an ε₂ of 7.0 that is too damped to count as a plasmon. The lowest zero that is sharp, or has little loss, is the plasmon at 11.16 eV.", "Up to 8 eV, the mean ε₂ of the transitions between bands has a local peak of 11 at 3.0 eV. For light polarised along a, the ε₂ of the transitions between bands is already over 1 at 0.3 eV, the lowest energy that is looked at, so no onset is given. A clear window, in which it stays under 1 just above the plasmon, is looked for only where the plasmon lies under 5 eV.", "At 633 nm, depending on the polarisation, it reflects 34% along a, 27% along b and 33% along c, a contrast of 7 points.", "Between 0.5 and 5 eV, a small sphere of it in water absorbs with its most prominent peak at 1.48 eV, where its cross-section for each volume is 14 μm² per μm³ and ε is −0.01 + 7.0i for the polarisation that absorbs most. By 5 eV that cross-section has risen further, to 67. The sphere's plasmon needs ε₁ near −3.5 and a small ε₂.", "From 0.82 eV to 1.48 eV, ε₁ is negative for one polarisation and positive for another, and that is the widest of several such stretches. But to count as hyperbolic it has to be larger in size than ε₂ in both, and no such range is 0.05 eV wide. Within that stretch it comes nearest at 1.08 eV, where ε is −6.9 + 11i along a, 5.7 + 10i along b and 5.4 + 12i along c.", "The remaining notes are on the crystal's structure and ground state.", "Another structure of this formula, one from Alexandria in space group Cmcm too but with its atoms arranged differently, lies 49 meV per atom below the crystal."]}, "run_times": {"this_property": ["r²SCAN+rVV10 single point with independent-particle optics (16 atoms, 180 k-points, 295 bands, k·p interpolation between the k-points): 3.0 min on 16 vCPUs (Intel Xeon)."]}}